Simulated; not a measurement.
{"formula": "La6Au2CN", "space_group": "P2_1/c", "property": "Bader charges", "method": {"name": "r²SCAN, with Bader's analysis of the density", "program": "our DFT code", "known_error": "In our tests on over 100 crystals, our DFT code's and VASP's mean charges of an element differed by 0.01 e in the median, and by about 0.3 e at most, in perchlorates, where our DFT code's match a calculation with all the electrons."}, "notes": ["A Bader charge is not an oxidation state: in a salt it's usually smaller, and in an alloy it also counts how the atoms share the space.", "Our own script averages the atoms' charges, and gives any maximum of the density on a bond between two like atoms of a non-metal or metalloid to those atoms.", "Electrons between the atoms, as in an electride, count as an atom's unless the density has a maximum there.", "The values leave out spin–orbit coupling."], "structure": {"cell": {"a": 7.045, "b": 7.327, "c": 12.344, "beta": 124.51}, "sites": [["La", "4e", 0.153, 0.0271, 0.2498], ["La", "4e", 0.253, 0.709, 0.0489], ["La", "4e", 0.3464, 0.2119, 0.0492], ["Au", "4e", 0.2783, 0.0584, 0.752], ["C", "2a", 0, 0, 0], ["N", "2d", 0.5, 0, 0.5]], "relaxed_in": "r²SCAN", "starting_structure": "a calculated one from the Alexandria database"}, "values": {"mean_charges_e": {"La": 1.36, "Au": -2.14, "C": -2.03, "N": -1.83}, "mean_basin_volumes_Å3": {"La": 24.8, "Au": 39.3, "C": 18.6, "N": 16.3}}, "ground_state": {"method": "r²SCAN", "program": "our DFT code", "energy_above_hull_meV_per_atom": 15, "magnetic_order": "none"}, "run_times": {"this_property": ["Our DFT code, r²SCAN single point with Bader charges (20 atoms, 200 k-points): 33 s on 16 vCPUs (AMD EPYC)."]}}